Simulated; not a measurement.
{"formula": "CaPdSeO6", "space_group": "P312", "property": "infrared spectrum", "method": {"name": "r²SCAN, from the harmonic vibrations at Γ and the Born charges", "program": "dft", "known_error": "In our tests of r²SCAN on 200 measured infrared and Raman lines of 41 crystals, half of the frequencies were within 1.6% and nine in ten within 7%, soft ones worst, but no intensity was compared with a measurement."}, "notes": ["By symmetry, the optical modes are 3A1, seen in Raman spectra alone; 5A2, seen in infrared spectra alone; and 8E, seen in both Raman and infrared spectra.", "Only a few kinds of bond are examined in naming a mode's motion, so it may also stretch others.", "The lines are at their harmonic, transverse frequencies. Stability away from Γ wasn't calculated. Intensities are areas, averaged over directions and for a mole of the formula as it's written. A relative one has the largest as 100, and is null where symmetry forbids the line. Brackets give the direction of the field that is absorbed. Only the main shares of the kinetic energy are given.", "The remaining notes are on the crystal's structure and ground state.", "In our tests on compounds of Rh, Ir, Pd, Pt or Au with oxygen or a halogen, the gap in r²SCAN was typically 30 to 50% narrower than HSE06's, which may itself be too wide."], "structure": {"cell": {"a": 4.998, "c": 5.026}, "sites": [["Ca", "1a", 0, 0, 0], ["Pd", "1d", "1/3", "2/3", 0.5], ["Se", "1f", "2/3", "1/3", 0.5], ["O", "6l", 0.3812, 0.0272, 0.7058]], "relaxed_in": "r²SCAN", "starting_structure": "a calculated one from the Alexandria database"}, "values": {"infrared_active_lines": 13, "strongest_line_cm-1": 510, "its_intensity_km_per_mol": 2722, "total_intensity_km_per_mol": 5433, "highest_polar_longitudinal_frequency_cm-1": 710, "lines": [{"frequency_cm-1": 193, "symmetry": "E (⊥ c)", "relative_intensity": 12, "raman_active": true, "kinetic_energy": "Ca 86%"}, {"frequency_cm-1": 194, "symmetry": "A2 (∥ c)", "relative_intensity": 7, "raman_active": false, "kinetic_energy": "Ca 54%, O 43%"}, {"frequency_cm-1": 228, "symmetry": "A2 (∥ c)", "relative_intensity": 0, "raman_active": false, "kinetic_energy": "Pd 47%, Se 34%, O 19%"}, {"frequency_cm-1": 257, "symmetry": "E (⊥ c)", "relative_intensity": 1, "raman_active": true, "kinetic_energy": "O 95%"}, {"frequency_cm-1": 298, "symmetry": "A2 (∥ c)", "relative_intensity": 4, "raman_active": false, "kinetic_energy": "O 43%, Ca 33%, Se 24%"}, {"frequency_cm-1": 362, "symmetry": "E (⊥ c)", "relative_intensity": 4, "raman_active": true, "kinetic_energy": "O 60%, Pd 34%"}, {"frequency_cm-1": 382, "symmetry": "A1", "relative_intensity": null, "raman_active": true, "kinetic_energy": "O 100%"}, {"frequency_cm-1": 393, "symmetry": "E (⊥ c)", "relative_intensity": 21, "raman_active": true, "kinetic_energy": "Se 53%, O 36%"}, {"frequency_cm-1": 510, "symmetry": "E (⊥ c)", "relative_intensity": 100, "raman_active": true, "kinetic_energy": "O 85%"}, {"frequency_cm-1": 559, "symmetry": "E (⊥ c)", "relative_intensity": 16, "raman_active": true, "kinetic_energy": "O 92%", "motion": "stretches Se–O"}, {"frequency_cm-1": 563, "symmetry": "A2 (∥ c)", "relative_intensity": 6, "raman_active": false, "kinetic_energy": "O 91%", "motion": "stretches Se–O"}, {"frequency_cm-1": 599, "symmetry": "E (⊥ c)", "relative_intensity": 10, "raman_active": true, "kinetic_energy": "O 97%"}, {"frequency_cm-1": 603, "symmetry": "A1", "relative_intensity": null, "raman_active": true, "kinetic_energy": "O 100%"}, {"frequency_cm-1": 649, "symmetry": "A2 (∥ c)", "relative_intensity": 17, "raman_active": false, "kinetic_energy": "O 75%, Pd 17%"}, {"frequency_cm-1": 687, "symmetry": "E (⊥ c)", "relative_intensity": 0, "raman_active": true, "kinetic_energy": "O 97%"}, {"frequency_cm-1": 699, "symmetry": "A1", "relative_intensity": null, "raman_active": true, "kinetic_energy": "O 100%"}]}, "ground_state": {"method": "r²SCAN", "program": "dft", "energy_above_hull_meV_per_atom": 60, "magnetic_order": "none"}, "notes_on_the_results": {"notes": ["The Born charges, as means over directions and each element's atoms, are 2.85 for Ca, 2.63 for Pd, 4.57 for Se and −1.68 for O. A line's dipole needn't follow from the mean Born charges, since their principal values run from 1.26 to 3.32 for Pd, from 2.18 to 5.77 for Se and from −2.54 to −0.77 for O."]}, "run_times": {"this_property": ["r²SCAN DFPT Γ-point phonons, permittivity and Born charges with their ground state (9 atoms, 150 k-points, further k-points of its own for the field's response): 22 s on 16 vCPUs (AMD EPYC)."]}}